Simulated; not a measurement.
{"formula": "LaPdSi3", "space_group": "P2/m", "property": "plasma frequency and Fermi velocity", "method": {"name": "r²SCAN", "program": "The DFT code and BoltzTraP2 26.3.1", "known_error": "In our tests on 28 metals, its plasma frequencies missed the measured ones by 13% in the median and were mostly too high, most of all in the magnets Fe and FeSn, at 1.7 and 2.6 times the measured."}, "notes": ["BoltzTraP2 interpolated the bands from 2170 irreducible k-points. The sums over the Fermi surface are at 300 K, without spin–orbit coupling. The plasma frequency is Drude's, unscreened. All electrons are taken to have one mean free path λ, which isn't calculated. Correlations that make electrons heavier are left out."], "caution": "The crystal's structure or ground state is in some doubt; see the notes after the results.", "structure": {"cell": {"a": 4.191, "b": 4.193, "c": 11.218, "beta": 100.68}, "sites": [["La", "2m", 0.1694, 0, 0.3357], ["Pd", "2n", 0.4179, 0.5, 0.7841], ["Si", "2m", 0.3753, 0, 0.8968], ["Si", "2n", 0.033, 0.5, 0.1057], ["Si", "2n", 0.2793, 0.5, 0.5591]], "relaxed_in": "r²SCAN", "starting_structure": "a calculated one from the Alexandria database"}, "values": {"plasma_frequency_eV": 3.51, "rms_fermi_velocity_1e5_m_per_s": 5.74, "resistivity_times_mean_free_path_1e-16_ohm_m2": 24.9, "lowest_plasma_frequency_eV": 2.32, "highest_plasma_frequency_eV": 4.1, "resistivity_times_mean_free_path_along_best_axis_1e-16_ohm_m2": 19.2, "resistivity_times_mean_free_path_along_worst_axis_1e-16_ohm_m2": 51.0}, "ground_state": {"method": "r²SCAN", "program": "dft", "energy_above_hull_meV_per_atom": 64, "magnetic_order": "none"}, "notes_on_the_results": {"notes": ["The plasma frequency is 4.10 eV along b, 3.85 at 8° from a and 2.32 at 8° from the normal to the ab plane, with a root mean square of 3.51. On their own k-mesh, these sums have 0.28 states per eV and atom at the Fermi level.", "The resistivity times λ is 19.2 × 10⁻¹⁶ Ω m² along b, 20.4 at 6° from a and 51.0 at 6° from the normal to the ab plane, with a harmonic mean of 24.9.", "The remaining notes are on the crystal's structure and ground state.", "Another structure of this formula, one from OQMD in space group I4mm, lies 58 meV per atom below the crystal."]}, "run_times": {"this_property": ["r²SCAN single point with band energies, 8 runs (10 atoms, 240 k-points): from 14 s (bands at 115 k-points) to 39 s (bands at 1,085 k-points) on 16 vCPUs (Intel Xeon), summing to 3.2 min.", "BoltzTraP2, band interpolation and Boltzmann transport, 4 runs (10 atoms, 5 bands): from 3 s (115 irreducible k-points) to 19 s (2,170 irreducible k-points) on 4 vCPUs (Intel Xeon), summing to 31 s.", "Together these used 53 vCPU-minutes."]}}